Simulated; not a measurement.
{"formula": "MgIrCuSn", "space_group": "F-43m", "property": "orbital make-up of the electronic states", "method": {"name": "r²SCAN, with Löwdin's projections of the states", "program": "our DFT code", "known_error": "In our tests on 61 crystals, our DFT code and VASP agreed within 0.05 eV on a centre and 1 point on a share nine times in ten, but another choice of orbitals often changes a share by 10 to 60% of itself, and typically moves a centre by 0.1 eV, or by 0.3 for an early metal's d and 0.7 for a metal's p."}, "notes": ["Our DFT code projects the states on free atoms' orbitals, made orthogonal by Löwdin's method, and our own script averages over energy, so counts and shares are approximate.", "A shell's centre is the mean energy of the middle 80% of its filled states, over all its element's atoms, and its marks are the means around their 10% and 90% points. Its count includes its share of the bonds, so a formally empty shell has one too.", "Energies are from the Fermi level, and states are counted down to −12 eV, or −17 for Sn 5s and Sn 5p. A shell may have gaps between its marks, so its centre is a mean and needn't be a level. Weight in a distant band can pull a mark far out, and the centre too.", "Densities of states are of both spins, and are converged to about 5%, except beside narrow peaks and in dips. Those at the Fermi level are averaged over about 0.1 eV, so beside a steep edge they take in its tail.", "The rest of the states lies in shells that aren't named, such as most elements' outer s, or in no orbital, as between the atoms. Most metals' empty p shells aren't projected on, so their neighbours' counts and shares take in part of that weight.", "These states are calculated without spin–orbit coupling, which would split Ir 5d and Sn 5p."], "structure": {"cell": {"a": 6.326}, "sites": [["Mg", "4a", 0, 0, 0], ["Ir", "4c", 0.25, 0.25, 0.25], ["Cu", "4d", 0.75, 0.75, 0.75], ["Sn", "4b", 0.5, 0.5, 0.5]], "relaxed_in": "r²SCAN", "starting_structure": "a calculated one from the Open Quantum Materials Database"}, "values": {"filled_shells": {"Ir 5d": {"electrons_per_atom": 8.5, "centre_eV": -2.7, "lower_mark_eV": -4.9, "upper_mark_eV": -1.0}, "Cu 3d": {"electrons_per_atom": 9.8, "centre_eV": -3.49, "lower_mark_eV": -4.4, "upper_mark_eV": -2.5}, "Sn 5s": {"electrons_per_atom": 1.4, "centre_eV": -8.85, "lower_mark_eV": -10.4, "upper_mark_eV": -4.1}, "Sn 5p": {"electrons_per_atom": 3.3, "centre_eV": -4.37, "lower_mark_eV": -6.6, "upper_mark_eV": -0.9}}, "states_at_the_fermi_level_per_eV_per_atom": 0.38, "mean_states_per_eV_per_atom_in_ranges_from_the_fermi_level": {"−1.5 to 0 eV": 0.43, "−0.3 to 0 eV": 0.41, "0 to 0.3 eV": 0.36, "0 to 1.5 eV": 0.28}, "shares_at_the_fermi_level_percent": {"Ir 5d": 41, "Sn 5p": 29, "Cu 3d": 6, "Sn 5s": 4, "the rest": 20}, "states_at_the_fermi_level_per_eV_per_atom_of_its_element": {"Ir 5d": 0.62, "Cu 3d": 0.094, "Sn 5s": 0.066, "Sn 5p": 0.44}}, "ground_state": {"method": "r²SCAN", "program": "our DFT code", "energy_above_hull_meV_per_atom": 106, "magnetic_order": "none"}, "notes_on_the_results": {"notes": ["Within 1.5 eV of the Fermi level the density of states, per eV and atom and averaged over about 0.1 eV, is highest (0.47) at the lower end of that range. Within 1.5 eV of the Fermi level it is lowest (0.18) at the upper end of that range."]}, "run_times": {"this_property": ["Our DFT code, r²SCAN single point with density of states (4 atoms, 10×10×10 k-mesh, 18×18×18 k-mesh for the density of states): 52 s on 4 vCPUs (Intel Xeon)."]}}